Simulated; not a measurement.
{"formula": "CaCrP2O7", "space_group": "P-1", "property": "effective masses", "method": {"name": "r²SCAN+U without spin–orbit coupling or phonons, as the bare bands' conductivity masses, averaged over each edge's carriers at 300 K", "program": "The DFT code and BoltzTraP2 26.3.1"}, "notes": ["A carrier's mass is the harmonic mean over directions.", "The distance to the next band is the least at one k-point, among the states within 0.1 eV of the edge.", "The moments are held in their order, which a real crystal may have lost at 300 K. Another order, even of nearly the same energy, can halve or double a heavy mass.", "Values are capped at 50 mₑ. A heavier mass is only rough, and the interpolation's noise can make it far too light.", "These masses can depend strongly on the U, and with the same U two codes differed by a quarter in one of our tests. Real carriers in such a crystal may hop as small polarons, which are left out.", "The remaining notes are on the crystal's structure and ground state.", "In our tests on oxides, the gap in r²SCAN with a U missed measured ones by 0.5 eV on average, and was about as often too wide as too narrow.", "r²SCAN+U can choose the wrong magnetic order, or give one to a crystal that really has none."], "caution": "Some of these results are doubtful; see the notes after them.", "values": {"electron_mass_mₑ": 4.6, "electron_masses_by_direction_mₑ": {"along b": 1.6, "normal to the bc plane": "over 50", "normal to the ab plane": "over 50"}, "electron_density_of_states_mass_mₑ": 10, "effective_density_of_conduction_states_at_300_K_per_cm3": 8.2e+20, "distance_to_the_next_conduction_band_of_its_spin_eV": 0.0, "hole_mass_mₑ": "over 50", "hole_masses_by_direction_mₑ": {"at 9° from a": "over 50", "at 9° from c": "over 50", "at 6° from the normal to the ac plane": "over 50"}, "hole_density_of_states_mass_mₑ": 15, "effective_density_of_valence_states_at_300_K_per_cm3": 1.5e+21, "distance_to_the_next_valence_band_of_its_spin_eV": 0.03}, "structure": {"cell": {"a": 6.239, "b": 6.467, "c": 7.06, "alpha": 82.68, "beta": 88.43, "gamma": 68.1}, "sites": [["Ca", "2i", 0.2151, 0.2638, 0.3826], ["Cr", "2i", 0.231, 0.8853, 0.8359], ["P", "2i", 0.2639, 0.7747, 0.374], ["P", "2i", 0.332, 0.3491, 0.8821], ["O", "2i", 0.103, 0.9881, 0.2536], ["O", "2i", 0.1459, 0.6206, 0.4586], ["O", "2i", 0.1639, 0.591, 0.8712], ["O", "2i", 0.2476, 0.1985, 0.7831], ["O", "2i", 0.3867, 0.8497, 0.5187], ["O", "2i", 0.4257, 0.2486, 0.0851], ["O", "2i", 0.4479, 0.6308, 0.2345]], "relaxed_in": "r²SCAN+U (U = 1 eV on Cr)", "starting_structure": "a measured one from the Crystallography Open Database"}, "ground_state": {"method": "r²SCAN+U", "program": "dft", "energy_above_hull_meV_per_atom": 15, "magnetic_order": "antiferromagnetic"}, "notes_on_the_results": {"notes": ["Electrons: 1.55 mₑ along b, 100 normal to the bc plane and 3100 normal to the ab plane, with a harmonic mean of 4.58. Their density-of-states mass, with all bands and valleys, is 10.2 mₑ. At the edge's own wavevector, the next band of its spin lies 0.01 eV higher. Among the states within 0.1 eV of the edge, that vertical distance falls to zero.", "Holes: 51 mₑ at 9° from a, 77 at 9° from c and 180 at 6° from the normal to the ac plane, with a harmonic mean of 79. Their density-of-states mass, with all bands and valleys, is 15.3 mₑ. At the edge's own wavevector, the next band of its spin lies 0.11 eV lower. Among the states within 0.1 eV of the edge, that vertical distance falls to about 0.03 eV.", "The gap of these bands, 2.64 eV, is well under HSE06's, 4.48, but HSE06 can overstate the gaps of such compounds, so either may be the nearer.", "The magnetic cell is twice as large as the crystal's primitive cell. That folds the bands, so the next band can be the same one, brought from another wavevector."], "on_the_method": {"known_error": "We have no test on magnets or on bands as narrow as its electrons' and holes', whose masses depend strongly on the functional and the U, and whose real carriers often hop as small polarons."}}, "run_times": {"this_property": ["r²SCAN+U single point with band energies, 4 runs (44 atoms, 84 k-points, spin-polarised): from 3.5 min (bands at 320 k-points) to 7.2 min (bands at 227 k-points) on 16 vCPUs, summing to 18 min.", "BoltzTraP2, band interpolation and Boltzmann transport (44 atoms, 8 bands, 249 irreducible k-points): 3 s on 4 vCPUs (AMD EPYC).", "Together these used 4.9 vCPU-hours."]}}